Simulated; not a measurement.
{"material": "Pt(111) on HfO₂(110) (polar orthorhombic hafnia structure)", "family": "metal films on oxides and halides", "design": {"metal": "Pt(111)", "substrate": "o-HfO2(110)"}, "interface": "Pt(111) on HfO₂(110) (polar orthorhombic hafnia structure)", "metal_structure": "fcc", "model": "A clean film on a clean face, at 0 K. It is strained to a common cell with at least six of its atoms to a layer, and never to a smaller one or a multiple of that, even where the two lattices match, so it usually meets the face at many different sites. The work of adhesion is the work to part them, or twice the metal's surface energy if that is less. The contact angle follows from it by the Young–Dupré equation.", "method": "r²SCAN+rVV10 with PAW at 450 eV, in the DFT code. The learned potential PET-MAD searched for the face's reconstruction and the film's placing, and DFT relaxed the lowest that it found, with the ceramic's lower half held and the film's outer layers rigid. There is no dipole correction. Each material's crystal and surface energy, and an insulator's band edges, were calculated once beforehand, and aren't among this design's timed runs.", "check_against_measurements": {"summary": "The work of adhesion was compared with published wetting, mostly read at second hand (Harding 1970, Ogino 1973, Li 1992, Gladkikh 2015, and others). Nearly all is of liquid drops, whose works were divided by 0.78, the median ratio of the liquids' measured tensions to the calculated surface energies. On 46 pairs, changes were 0.73 J/m² off, against 0.84 for predicting none, but changes of substrate alone were no better than predicting none, and Fe, Co and Ni on silica came out about 1 J/m² too low. So the least change is supported only for a change of metal. A single contact angle, fitted to all pairs, does better, at 0.60. Pairs that reacted in the laboratory were left out, though some are allowed here, such as Ti on MgO. The angle was not scored, and the height and the barrier are unchecked. Three pairs that were found later, on Y₂O₃ and BaTiO₃, were missed by 0.4 to 0.6 J/m², and leave those figures nearly as they are. Only 16 of the listed crystals were compared, so the rest are unchecked, as are films of Sb, Bi and compounds.", "properties": {"work of adhesion": {"bar": "missed, with an error in a change of 0.73 J/m² where at most 0.45 was allowed, and 73% of signs right where 80% were needed", "least_change_taken_as_resolved": "0.8 J/m²"}}, "failed": {"a work of adhesion's change between two substrates": "an error in a change of 0.68 J/m², against a bar of 0.45 and 0.60 for predicting no change"}}, "work_of_adhesion_J_per_m2": 1.69, "work_to_part_J_per_m2": 1.69, "work_to_part_before_sides_relax_J_per_m2": 2.2, "work_to_part_by_PET_MAD_J_per_m2": 1.15, "given_back_as_sides_relax_J_per_m2": {"film": 0.1, "ceramic": 0.42}, "contact_angle_degrees": 101, "metal_surface_energy_J_per_m2": 2.1, "ceramic_surface_energy_mean_of_both_faces_J_per_m2": 2.02, "first_layer_above_highest_ceramic_atom_angstrom": 2.12, "first_layer_to_nearest_ceramic_atom": {"Pt–O": {"least_angstrom": 2.07, "mean_angstrom": 2.68, "film_atoms": 11, "film_atoms_near_the_least": 5, "near_means_within_angstrom": 0.35}, "Pt–Hf": {"least_angstrom": 2.66, "mean_angstrom": 3.08, "film_atoms": 11, "film_atoms_near_the_least": 4, "near_means_within_angstrom": 0.35}}, "in_the_top_angstrom_of_a_cell_of_the_bare_face": "4 O and 2 Hf", "area_angstrom2": 73.1, "film_principal_strains": [0.0268, -0.0297], "angle_as_laid_between_film_shortest_in_plane_bond_and_face_shortest_repeat_degrees": 13.5, "k_mesh": [4, 3, 1], "electron_barrier_with_HSE06_edges_eV": 3.49, "ceramic_HSE06_gap_on_its_mesh_eV": 6.14, "barrier_range_over_the_middle_atoms_eV": 0.5, "barrier_definition": "The bulk's HSE06 conduction edge, lined up on the electrostatic potential at the slab's middle atoms, less the slab's r²SCAN+rVV10 Fermi level. The range is the span of those atoms' line-ups. That span is between single sites of a thin, relaxed slab, and isn't the mean's error. In 173 test designs the innermost atoms alone moved the mean by at most about 0.25 eV.", "bulk_HSE06_and_r2SCAN_edges_seconds_on_16_CPUs": 103, "crystals": ["HfO₂ is indexed in Pca21, with a = 5.230 Å, b = 5.018 Å, c = 5.045 Å, as DFT relaxed it. It started from the Materials Project's entry mp-685097, which PET-MAD relaxed first."], "structure_relaxed_by_PET_MAD": {"cell_angstrom": [[-7.248, 0.0, 0.0], [0.0, -10.09, 0.0], [0.0, 0.0, 29.5]], "elements": ["O", "O", "O", "O", "O", "O", "Hf", "Hf", "Hf", "Hf", "O", "O", "O", "O", "Hf", "Hf", "Hf", "Hf", "O", "O", "O", "O", "O", "O", "O", "O", "O", "O", "O", "O", "Hf", "Hf", "Hf", "Hf", "O", "O", "O", "O", "Hf", "Hf", "Hf", "Hf", "O", "O", "O", "O", "O", "O", "O", "O", "O", "O", "O", "O", "Hf", "Hf", "Hf", "Hf", "O", "O", "O", "O", "Hf", "Hf", "Hf", "Hf", "O", "O", "O", "O", "O", "O", "Pt", "Pt", "Pt", "Pt", "Pt", "Pt", "Pt", "Pt", "Pt", "Pt", "Pt", "Pt", "Pt", "Pt", "Pt", "Pt", "Pt", "Pt", "Pt", "Pt", "Pt", "Pt", "Pt", "Pt", "Pt", "Pt", "Pt", "Pt", "Pt", "Pt", "Pt", "Pt", "Pt", "Pt", "Pt", "Pt", "Pt", "Pt", "Pt", "Pt", "Pt", "Pt", "Pt", "Pt"], "positions_angstrom": [[-2.454, -3.844, 5.5], [-2.454, -8.888, 5.5], [-6.848, -1.65, 5.515], [-6.848, -6.695, 5.515], [-2.361, -1.231, 5.672], [-2.361, -6.276, 5.672], [-4.039, -5.038, 5.947], [-4.039, -10.083, 5.947], [-0.706, -5.118, 5.973], [-0.706, -0.073, 5.973], [-5.944, -4.218, 6.04], [-5.944, -9.263, 6.04], [-4.441, -1.812, 6.796], [-4.441, -6.856, 6.796], [-2.484, -2.536, 7.228], [-2.484, -7.581, 7.228], [-6.286, -2.503, 7.247], [-6.286, -7.548, 7.247], [-0.796, -3.778, 7.596], [-0.796, -8.823, 7.596], [-3.631, -4.327, 7.706], [-3.631, -9.372, 7.706], [-0.757, -1.235, 7.702], [-0.757, -6.28, 7.702], [-5.897, -3.79, 9.059], [-5.897, -8.834, 9.059], [-3.083, -1.828, 9.101], [-3.083, -6.873, 9.101], [-5.81, -1.258, 9.154], [-5.81, -6.303, 9.154], [-0.362, -5.029, 9.394], [-0.362, -10.074, 9.394], [-4.152, -5.066, 9.566], [-4.152, -0.022, 9.566], [-2.184, -4.352, 9.977], [-2.184, -9.397, 9.977], [-0.689, -1.805, 10.434], [-0.676, -6.844, 10.455], [-5.987, -2.522, 10.857], [-5.972, -7.58, 10.856], [-2.502, -2.536, 11.02], [-2.482, -7.585, 11.023], [-4.34, -3.787, 11.206], [-4.321, -8.837, 11.232], [-7.068, -4.298, 11.285], [-7.058, -9.359, 11.299], [-4.204, -1.266, 11.334], [-4.175, -6.321, 11.318], [-2.256, -3.798, 12.731], [-2.179, -8.832, 12.726], [-6.522, -1.774, 12.731], [-6.44, -6.848, 12.728], [-2.039, -1.294, 12.821], [-1.991, -6.333, 12.861], [-3.859, -5.099, 13.043], [-3.827, -10.123, 13.057], [-0.344, -5.082, 13.095], [-0.384, -0.012, 13.127], [-5.628, -4.331, 13.6], [-5.623, -9.439, 13.657], [-4.173, -1.79, 14.176], [-4.114, -6.886, 14.129], [-2.24, -2.6, 14.529], [-2.168, -7.58, 14.574], [-6.05, -2.574, 14.55], [-5.964, -7.635, 14.586], [-0.547, -3.728, 14.556], [-0.491, -8.748, 14.65], [-3.292, -4.396, 14.958], [-3.103, -9.384, 14.949], [-0.52, -1.295, 14.959], [-0.257, -6.261, 14.965], [-6.858, -5.752, 16.941], [-11.386, -4.753, 16.839], [-8.758, -3.887, 17.299], [-7.497, -8.539, 17.171], [-4.859, -7.569, 17.147], [-9.51, -6.67, 17.21], [-8.123, -11.228, 17.039], [-5.508, -10.357, 17.153], [-10.209, -9.469, 17.007], [-6.112, -13.053, 17.223], [-10.754, -12.169, 17.139], [-8.299, -5.568, 19.482], [-5.671, -4.76, 19.202], [-10.333, -3.754, 19.478], [-8.989, -8.323, 19.447], [-6.359, -7.433, 19.458], [-10.961, -6.495, 19.494], [-9.584, -11.056, 19.366], [-6.995, -10.161, 19.459], [-11.581, -9.225, 19.438], [-7.625, -12.916, 19.525], [-4.991, -11.968, 19.517], [-9.839, -5.308, 21.734], [-7.203, -4.391, 21.734], [-4.567, -3.474, 21.734], [-10.498, -8.06, 21.734], [-7.862, -7.143, 21.734], [-5.226, -6.226, 21.734], [-11.156, -10.812, 21.734], [-8.521, -9.895, 21.734], [-5.885, -8.977, 21.734], [-9.18, -12.646, 21.734], [-6.544, -11.729, 21.734], [-6.764, -5.92, 24.0], [-11.376, -5.003, 24.0], [-8.74, -4.085, 24.0], [-7.422, -8.672, 24.0], [-4.787, -7.754, 24.0], [-9.399, -6.837, 24.0], [-8.081, -11.423, 24.0], [-5.446, -10.506, 24.0], [-10.058, -9.589, 24.0], [-6.105, -13.258, 24.0], [-10.717, -12.341, 24.0]]}, "structure_relaxed_by_DFT": {"cell_angstrom": [[-7.248, 0.0, 0.0], [0.0, -10.09, 0.0], [0.0, 0.0, 29.5]], "elements": ["O", "O", "O", "O", "O", "O", "Hf", "Hf", "Hf", "Hf", "O", "O", "O", "O", "Hf", "Hf", "Hf", "Hf", "O", "O", "O", "O", "O", "O", "O", "O", "O", "O", "O", "O", "Hf", "Hf", "Hf", "Hf", "O", "O", "O", "O", "Hf", "Hf", "Hf", "Hf", "O", "O", "O", "O", "O", "O", "O", "O", "O", "O", "O", "O", "Hf", "Hf", "Hf", "Hf", "O", "O", "O", "O", "Hf", "Hf", "Hf", "Hf", "O", "O", "O", "O", "O", "O", "Pt", "Pt", "Pt", "Pt", "Pt", "Pt", "Pt", "Pt", "Pt", "Pt", "Pt", "Pt", "Pt", "Pt", "Pt", "Pt", "Pt", "Pt", "Pt", "Pt", "Pt", "Pt", "Pt", "Pt", "Pt", "Pt", "Pt", "Pt", "Pt", "Pt", "Pt", "Pt", "Pt", "Pt", "Pt", "Pt", "Pt", "Pt", "Pt", "Pt", "Pt", "Pt", "Pt", "Pt"], "positions_angstrom": [[-2.454, -3.844, 5.5], [-2.454, -8.888, 5.5], [-6.848, -1.65, 5.515], [-6.848, -6.695, 5.515], [-2.361, -1.231, 5.672], [-2.361, -6.276, 5.672], [-4.039, -5.038, 5.947], [-4.039, -10.083, 5.947], [-0.706, -5.118, 5.973], [-0.706, -0.073, 5.973], [-5.944, -4.218, 6.04], [-5.944, -9.263, 6.04], [-4.441, -1.812, 6.796], [-4.441, -6.856, 6.796], [-2.484, -2.536, 7.228], [-2.484, -7.581, 7.228], [-6.286, -2.503, 7.247], [-6.286, -7.548, 7.247], [-0.796, -3.778, 7.596], [-0.796, -8.823, 7.596], [-3.631, -4.327, 7.706], [-3.631, -9.372, 7.706], [-0.757, -1.235, 7.702], [-0.757, -6.28, 7.702], [-5.897, -3.79, 9.059], [-5.897, -8.834, 9.059], [-3.083, -1.828, 9.101], [-3.083, -6.873, 9.101], [-5.81, -1.258, 9.154], [-5.81, -6.303, 9.154], [-0.362, -5.029, 9.394], [-0.362, -10.074, 9.394], [-4.152, -5.066, 9.566], [-4.152, -0.022, 9.566], [-2.184, -4.352, 9.977], [-2.184, -9.397, 9.977], [-0.686, -1.823, 10.408], [-0.672, -6.862, 10.429], [-5.984, -2.52, 10.845], [-5.969, -7.581, 10.844], [-2.496, -2.528, 11.008], [-2.479, -7.576, 11.009], [-4.342, -3.79, 11.208], [-4.317, -8.838, 11.236], [-7.052, -4.311, 11.278], [-7.037, -9.378, 11.291], [-4.206, -1.267, 11.326], [-4.181, -6.322, 11.309], [-2.242, -3.801, 12.704], [-2.143, -8.83, 12.699], [-6.531, -1.776, 12.704], [-6.452, -6.856, 12.704], [-2.03, -1.29, 12.787], [-1.986, -6.328, 12.818], [-3.858, -5.089, 13.014], [-3.819, -10.112, 13.039], [-0.346, -5.078, 13.085], [-0.379, -0.008, 13.123], [-5.628, -4.344, 13.602], [-5.618, -9.448, 13.663], [-4.167, -1.813, 14.114], [-4.102, -6.912, 14.063], [-2.235, -2.593, 14.494], [-2.16, -7.567, 14.527], [-6.045, -2.569, 14.519], [-5.95, -7.62, 14.557], [-0.551, -3.729, 14.551], [-0.48, -8.748, 14.669], [-3.269, -4.42, 14.919], [-3.061, -9.402, 14.896], [-0.524, -1.294, 14.911], [-0.262, -6.269, 14.922], [-6.799, -5.785, 16.925], [-11.329, -4.824, 16.826], [-8.71, -3.956, 17.187], [-7.451, -8.599, 17.049], [-4.82, -7.652, 17.079], [-9.468, -6.735, 17.139], [-8.086, -11.296, 17.013], [-5.458, -10.423, 17.106], [-10.159, -9.518, 16.958], [-6.058, -13.113, 17.137], [-10.707, -12.226, 17.062], [-8.305, -5.586, 19.381], [-5.675, -4.747, 19.186], [-10.318, -3.765, 19.37], [-8.987, -8.344, 19.334], [-6.369, -7.442, 19.338], [-10.968, -6.496, 19.369], [-9.596, -11.062, 19.295], [-6.996, -10.17, 19.367], [-11.589, -9.238, 19.359], [-7.634, -12.914, 19.4], [-4.991, -11.991, 19.404], [-9.864, -5.309, 21.608], [-7.228, -4.392, 21.608], [-4.592, -3.474, 21.608], [-10.523, -8.061, 21.608], [-7.887, -7.143, 21.608], [-5.251, -6.226, 21.608], [-11.182, -10.812, 21.608], [-8.546, -9.895, 21.608], [-5.91, -8.978, 21.608], [-9.205, -12.647, 21.608], [-6.569, -11.73, 21.608], [-6.789, -5.92, 23.875], [-11.401, -5.003, 23.875], [-8.766, -4.086, 23.875], [-7.448, -8.672, 23.875], [-4.812, -7.755, 23.875], [-9.424, -6.838, 23.875], [-8.107, -11.424, 23.875], [-5.471, -10.506, 23.875], [-10.084, -9.589, 23.875], [-6.13, -13.258, 23.875], [-10.742, -12.341, 23.875]]}, "run_times": ["search of a film's placings with PET-MAD (116 atoms): 102 s on 16 vCPUs (AMD EPYC).", "r²SCAN+rVV10 relaxation of a slab, 5 runs (44 to 116 atoms): 74 to 570 s each on 16 vCPUs (AMD EPYC, Intel Xeon).", "r²SCAN+rVV10 levels of a slab (116 atoms): 223 s on 16 vCPUs (AMD EPYC)."]}